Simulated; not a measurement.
{"series": "The Σ79 (11 1 6)[11-2] symmetric tilt boundary in bcc crystals", "what_changes": "the crystal", "about": "These values are gathered from the members' own records, and the series may have further members that aren't given here. A pair of members is compared in the methods that have both. The methods disagree on it if two put it in opposite orders, each by more than any stated margin, and it's otherwise too close to tell if one is within that margin. Signs are counted likewise. A percentage is null where the mean size is within the margin. Agreement between methods doesn't show that they're right.", "quantities": [{"quantity": "the boundary's energy, in J/m²", "methods_and_checks": ["DFT at 0 K in the DFT code, on the lowest form that a search with potentials found, but for any that was set aside. r²SCAN relaxed it, and PBEsol and RPBE are single points, scaled to their own bulk volumes. The parted faces keep the boundary's repeat, with no larger reconstruction, and may keep part of the boundary. This sort missed its lab check, of clean boundaries in metals. The median of three of our higher-energy boundaries stood for a polycrystal. The energies were measured hot, and ours are at 0 K. Works of separation are unchecked."], "members": [{"member": "Mo", "r²SCAN": 2.315, "PBEsol": 2.259, "RPBE": 2.07}, {"member": "Ta", "r²SCAN": 1.592, "PBEsol": 1.616, "RPBE": 1.485}, {"member": "W", "r²SCAN": 3.038, "PBEsol": 2.91, "RPBE": 2.706}], "agreement": {"margin": 0.02, "all methods": {"on_each_member's_sign": {"agree": 3, "disagree": 0}, "on_each_pair's_order": {"agree": 3, "disagree": 0}}, "PBEsol against r²SCAN": {"on_each_member's_sign": {"agree": 3, "disagree": 0}, "on_each_pair's_order": {"agree": 3, "disagree": 0}, "mean_difference": -0.0533, "mean_absolute_difference_as_percent_of_the_mean_size": 3.0, "mean_absolute_difference_in_changes_between_members_as_percent_of_their_mean_size": 10.5}, "RPBE against r²SCAN": {"on_each_member's_sign": {"agree": 3, "disagree": 0}, "on_each_pair's_order": {"agree": 3, "disagree": 0}, "mean_difference": -0.228, "mean_absolute_difference_as_percent_of_the_mean_size": 9.8, "mean_absolute_difference_in_changes_between_members_as_percent_of_their_mean_size": 15.6}}}, {"quantity": "the work of separation, in J/m²", "methods_and_checks": ["DFT at 0 K in the DFT code, on the lowest form that a search with potentials found, but for any that was set aside. r²SCAN relaxed it, and PBEsol and RPBE are single points, scaled to their own bulk volumes. The parted faces keep the boundary's repeat, with no larger reconstruction, and may keep part of the boundary. This sort missed its lab check, of clean boundaries in metals. The median of three of our higher-energy boundaries stood for a polycrystal. The energies were measured hot, and ours are at 0 K. Works of separation are unchecked."], "members": [{"member": "Mo", "r²SCAN": 4.38, "PBEsol": 4.67, "RPBE": 3.77}, {"member": "Ta", "r²SCAN": 3.97, "PBEsol": 4.08, "RPBE": 3.36}, {"member": "W", "r²SCAN": 4.93, "PBEsol": 5.13, "RPBE": 4.27}], "agreement": {"margin": 0.04, "all methods": {"on_each_member's_sign": {"agree": 3, "disagree": 0}, "on_each_pair's_order": {"agree": 3, "disagree": 0}}, "PBEsol against r²SCAN": {"on_each_member's_sign": {"agree": 3, "disagree": 0}, "on_each_pair's_order": {"agree": 3, "disagree": 0}, "mean_difference": 0.2, "mean_absolute_difference_as_percent_of_the_mean_size": 4.5, "mean_absolute_difference_in_changes_between_members_as_percent_of_their_mean_size": 18.8}, "RPBE against r²SCAN": {"on_each_member's_sign": {"agree": 3, "disagree": 0}, "on_each_pair's_order": {"agree": 3, "disagree": 0}, "mean_difference": -0.627, "mean_absolute_difference_as_percent_of_the_mean_size": 14.2, "mean_absolute_difference_in_changes_between_members_as_percent_of_their_mean_size": 5.2}}}, {"quantity": "the excess volume, in Å³/Å²", "methods_and_checks": ["DFT at 0 K in the DFT code, on the lowest form that a search with potentials found, but for any that was set aside. r²SCAN relaxed it, and PBEsol and RPBE are single points, scaled to their own bulk volumes. The parted faces keep the boundary's repeat, with no larger reconstruction, and may keep part of the boundary. This sort missed its lab check, of clean boundaries in metals. The median of three of our higher-energy boundaries stood for a polycrystal. The energies were measured hot, and ours are at 0 K. Works of separation are unchecked."], "members": [{"member": "Mo", "r²SCAN": 0.3}, {"member": "Ta", "r²SCAN": 0.23}, {"member": "W", "r²SCAN": 0.37}]}]}